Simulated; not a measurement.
{"formula": "Ca2In9Ga", "space_group": "P4/mmm", "property": "surface energy and work function", "of": {"face": "(1 0 0)", "terminations": ["half a plane of In, with Ca2In3Ga at 2.33 Å beneath it as cut", "half a plane of In, with Ca2In3Ga at 2.33 Å beneath it as cut"]}, "method": {"name": "r²SCAN on a slab", "program": "dft", "known_error": "In our r²SCAN tests, work functions were 0.2 eV too low on average and up to 0.7 (37 faces of 16 crystals), and five elements' mean surface energies within 21% of measurement; compounds' are untested."}, "notes": ["The surface stress is rough: in our test on one face of a metal, it went from 0.8 to 1.9 N/m with the mesh and the thickness.", "The cut leaves half of one plane on each side, and a face that ends in a whole plane can have very different values.", "The slab's two sides end in the same planes, but their atoms may lie differently, so its energy and stress are their means, and any pair of numbers has one for each.", "The slab is bare and stoichiometric. A learned potential (PET-OMat) chose its cut and starting positions, from which r²SCAN relaxed it, with its middle held. A reconstruction may have been missed, and no other thickness was tried."], "structure": {"cell": {"a": 4.655, "c": 14.036}, "sites": [["Ca", "2g", 0, 0, 0.3294], ["In", "1c", 0.5, 0.5, 0], ["In", "2e", 0, 0.5, 0.5], ["In", "2h", 0.5, 0.5, 0.3379], ["In", "4i", 0, 0.5, 0.1579], ["Ga", "1a", 0, 0, 0]], "relaxed_in": "r²SCAN", "starting_structure": "a calculated one from the Alexandria database", "slab": {"atoms": 36, "thickness_A": 14.0, "surface_cell": {"a": 4.66, "b": 14.04, "gamma": 90.0}}}, "values": {"mean_surface_energy_J_per_m2": 0.52, "work_function_eV": [3.99, 3.81], "mean_tensile_surface_stress_averaged_over_directions_N_per_m": 0.5, "outer_atoms_move_out_from_slab_middle_A": [{"In": {"least": 0.04, "greatest": 0.24}}, {"In": {"least": -0.33, "greatest": -0.09}}]}, "ground_state": {"method": "r²SCAN", "program": "dft", "energy_above_hull_meV_per_atom": 68, "magnetic_order": "none"}, "notes_on_the_results": {"notes": ["The cut breaks 24.5 In–In (3.21 to 3.43 Å), 12.2 Ca–In (3.29 to 3.35 Å) and 6.1 In–Ga (3.21 to 3.29 Å) bonds per nm², for the two new faces together.", "Another cut of this face gives 0.51 J/m², as the mean of its two sides."]}, "run_times": {"this_property": ["The learned potential PET-OMat, first guess at the structure, which DFT may not use (12 atoms): 9 s on 4 vCPUs (AMD EPYC).", "The learned potential PET-OMat, screening and relaxations of candidate slabs, 4 runs (at most 112 atoms): from 32 s (1 face) to 3.6 min (13 faces) on 16 vCPUs, summing to 6.0 min.", "r²SCAN relaxation in a fixed cell, 8 runs (cell with vacuum): from 14 s (12 atoms, 64 k-points, 3 steps) to 10 min (72 atoms, 12 k-points, 19 steps) on 16 vCPUs, summing to 18 min.", "r²SCAN single point, 2 runs (12 atoms, 144 k-points, cell with vacuum): 86 to 96 s each on 4 vCPUs (Intel Xeon).", "r²SCAN single point, 11 runs: from 13 s (12 atoms, 672 k-points) to 4.2 min (72 atoms, 24 k-points, cell with vacuum) on 16 vCPUs, summing to 16 min.", "Together these used 11 vCPU-hours.", "These runs were for 8 cuts of its faces together."]}}